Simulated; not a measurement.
{"property": "capture of carriers at a defect's level", "host": "zinc-blende GaAs", "formula": "GaAs", "space_group": "F-43m", "defect": "Cu on a site of Ga next to Mg on a site of Ga", "symbol": "Cu_Ga–Mg_Ga", "level": "(-1/-2)", "series": ["Capture at the levels of Cu_Ga–Mg_Ga in zinc-blende GaAs", "Capture at the (-1/-2) level of Cu_Ga in zinc-blende GaAs, alone and with a neighbouring defect", "Capture at the (-1/-2) level of Mg_Ga in zinc-blende GaAs, alone and with a neighbouring defect"], "method": "Every value is calculated by DFT, and not measured, in our plane-wave PAW DFT code. Each is under its method's name: the screened hybrid HSE06; DD-r²SCAN, which is r²SCAN with a share of 1/ε∞ = 0.086 of unscreened exact exchange; the middle-range hybrid HISS; or plain r²SCAN, whose gap is too narrow. The cell has 216 sites, on r²SCAN's lattice, with one mean-value k-point and smooth cutoffs centred on 360 eV (HSE06 and HISS) and 450 eV (DD-r²SCAN and r²SCAN). The defect's runs and the band edges take large frozen cores for As. Each charge's start came from a search of many sites, shapes and spins in r²SCAN and HSE06, on an earlier build. HSE06 relaxed those starts. To find two states that a downhill path joins, one charge's structure is then given the other charge and relaxed. Each method relaxed both states at those spins, and followed each along the line through the minima, with closed shells kept unpolarised. Lower electronic states were searched for at both minima's structures, and not at the other points. The points take a looser SCF tolerance than the default, which moved a test's energy by under 0.2 meV. Where the carrier leaves its orbital on the defect, the difference of the two curves is extended as a straight line. Levels have Kumagai and Oba's correction (Phys. Rev. B 89, 195205), and count from that method's own band edges. The ions beyond the cell are added, as a second vibration that a point charge displaces, to the relaxation energies, Huang–Rhys factors, light, barriers and cross-sections. Cross-sections follow Alkauskas, Yan and Van de Walle (Phys. Rev. B 90, 075202), on each method's anharmonic curves. All take HSE06's electron–phonon coupling with the bands within 26 meV of the edge, uncorrected for the cell's charge, and a point charge's Sommerfeld factor at HSE06's harmonic mean mass. That analysis is by our own code. There is no spin–orbit coupling, dispersion term, vibrational entropy or narrowing of the gap by vibrations.", "lab_check": {"result": "This kind missed most of the marks that were set before it was compared with measurements. Only its levels passed. The figures are HSE06's, mostly for Si, Ge and GaN, and no gate oxide or silicon nitride was checked.", "levels": "Passed in HSE06 and DD-r²SCAN, and missed in the other two. 55 of 57 were found, and missed by 0.13 eV on average (10% of the gap), and by up to 0.67. DD-r²SCAN's missed by 0.13, HISS's by 0.18 and r²SCAN's by 0.28. Differences within a host missed by 0.14 eV, which is 90% of their mean size, though those over 0.2 eV had the right sign in 93% of pairs. The only three in oxides (Ga₂O₃ and ZnO) were all about 0.4 eV too shallow (34 to 71% of their depth). HSE06's gaps of GaN and AlN are 8% too narrow, and the other hybrids' 5 to 16% too wide. Oxides' gaps may be further off.", "relaxation_energies": "Missed. 20 were too large by 0.17 eV on average (53% of the measured mean), as an offset and not a factor, and the other hybrids' were larger still. In GaN about 0.07 eV of that comes from how the measured ones are defined. Changes within a host were good to 28%, and those over 0.1 eV had the right sign in 96% of pairs. Ten phonon energies were 37% too low, largely as they leave out the ions beyond the cell.", "light": "Missed. All 16 energies were too low, by 0.45 eV on average (17%; DD-r²SCAN's missed by 12% and HISS's by 11%) and by up to 1.3 in ZnO, though changes over 0.2 eV within a host all had the right sign. Ten widths in GaN were within 11% on average, but their order was unreliable.", "cross_sections": "Missed badly. 30 of 44 got a value. The 16 that release under three times their relaxation energy were off by a median factor of 10, and by up to 10⁵. The other 14 were off by a median factor of about 6,000, and by up to 10¹⁰ or more, nearly all too low, as were all 7 at attractive centres.", "barriers": "Missed. The cross-sections' own had a value for only 11, which missed by 0.02 eV on average, or as much as their size. Of the 16 classical barriers on the curves, 8 were under 0.1 eV, and the rest were 0.12 to 2.3 eV. So a high barrier or a small cross-section here doesn't show that the real capture is slow."}, "known_error": "A random sample, of 69 levels of 25 defects, was repeated in HSE06 in a cell about twice as large, at one k-point. In gaps over 2 eV the levels moved by 0.3% of the gap on average, the relaxation energies by 1.5% of their mean and the barriers by 5% of theirs. In narrower gaps those were 1.3%, 7% and 27%, the last mostly in a few cases. Cross-sections typically moved under twofold, but at worst by over 10⁵ (in Ge). By the later, fuller set of those repeats, about one in nine distances between the minima, and one in seven Huang–Rhys factors, moved by 10% or more. Searching 26 crossings in all coordinates changed their barriers by about 20% of their mean, and lowered 5 by over 0.1 eV. In a small cell, VASP's HSE06 repeated 172 sums of the two relaxation energies to 0.3% of their mean in the wider gaps, and to 0.5% in the narrower. In one more it ended in another electronic state, and was 55% higher. A barrier that rests on an extended curve is rough. Searching 61 defects again, with three times the random moves, found a lower state at 7 of their 183 stable charges (4%).", "definitions": "Q is the mass-weighted distance along the straight line from the higher charge's minimum (x = 0) to the lower's (x = 1). A charge's relaxation energy is its energy at the other's structure above its own minimum. Its phonon energy is from the cell's curvature along Q about that minimum, and its Huang–Rhys factor counts the phonons in its relaxation. A barrier on the curves is the least classical energy at which the two states meet, with the carrier at its band's edge. Tunnelling or a crossing off the line can make a real activation energy far lower, and a repulsive centre's field adds to it. Marcus's is (released − λ)²/4λ, for the mean relaxation energy λ, where the two are within twofold. A capture is inverted if it releases more than the final charge's relaxation energy. Light's energies are vertical ones, between the level and that band's edge. They're given where they lie in the gap and both charges keep the carrier on the defect, and don't show that it glows. A width is at half height, for a Gaussian. It takes one vibration along the line for all those in the cell, and so is narrower than they would give wherever soft and stiff ones both take part. A cross-section is for direct capture by many phonons alone, into one final structure, and is the coefficient over √(3kT/m), with the density-of-states mass. It leaves out capture through excited or hydrogen-like states, other vibrations, Auger capture and light, so a real one can be far larger. The carrier is taken to be in its band, though many oxides trap holes by themselves. A host's atom between the sites, with an empty site beside it, has sometimes just swung aside by about 1 Å, with its bonds whole. A small v is a vacancy.", "notes_with_values_in_HSE06_unless_they_name_another_method": ["Some of these results are doubtful; see the notes after them."], "band_gap_eV": {"HSE06": 1.35, "DD-r²SCAN": 1.35, "HISS": 1.72, "r²SCAN": 0.96}, "level_above_valence_band_eV": {"HSE06": 0.37, "DD-r²SCAN": 0.43, "HISS": 0.41, "r²SCAN": 0.34}, "distance_between_the_minima_u½Å": {"HSE06": 1.61, "DD-r²SCAN": 1.42, "HISS": 1.77, "r²SCAN": 1.24}, "longest_move_of_an_atom_Å": {"HSE06": 0.06, "DD-r²SCAN": 0.05, "HISS": 0.07, "r²SCAN": 0.04}, "part_of_each_relaxation_energy_from_ions_beyond_the_cell_eV": 0.01, "states": [{"charge": -1, "net_spin_μB": 2, "structure_in_HSE06": "One Cu lies on a 4-fold site of Ga, with 4 As at 2.33 to 2.40 Å. One Mg lies on a 4-fold site of Ga, with 4 As at 2.54 to 2.59 Å. Those two atoms are 3.87 Å apart.", "relaxation_energy_eV": {"HSE06": 0.06, "DD-r²SCAN": 0.06, "HISS": 0.08, "r²SCAN": 0.05}, "phonon_energy_meV": {"HSE06": 13, "DD-r²SCAN": 13, "HISS": 14, "r²SCAN": 13}, "Huang_Rhys_factor": {"HSE06": 4.2, "DD-r²SCAN": 3.5, "HISS": 5.3, "r²SCAN": 2.8}}, {"charge": -2, "net_spin_μB": 1, "structure_in_HSE06": "One Cu lies on a 4-fold site of Ga, with 4 As at 2.34 to 2.39 Å. One Mg lies on a 4-fold site of Ga, with 4 As at 2.54 to 2.58 Å. Those two atoms are 3.86 Å apart.", "relaxation_energy_eV": {"HSE06": 0.08, "DD-r²SCAN": 0.07, "HISS": 0.1, "r²SCAN": 0.05}, "phonon_energy_meV": {"HSE06": 14, "DD-r²SCAN": 15, "HISS": 15, "r²SCAN": 14}, "Huang_Rhys_factor": {"HSE06": 4.8, "DD-r²SCAN": 3.9, "HISS": 6.1, "r²SCAN": 3.0}}], "electron_capture": {"reaction": "Cu_Ga–Mg_Ga(-1) + e⁻ → Cu_Ga–Mg_Ga(-2)", "centre": "repulsive", "energy_released_eV": {"HSE06": 0.98, "DD-r²SCAN": 0.91, "HISS": 1.31, "r²SCAN": 0.62}, "barrier_rests_on_an_extended_curve_in": "HSE06, DD-r²SCAN, HISS and r²SCAN", "barrier_on_the_curves_eV": {"HSE06": 1.84, "DD-r²SCAN": 1.85, "HISS": "over 2.5", "r²SCAN": 1.12}, "Marcus's_barrier_eV": {"HSE06": "over 2.5", "DD-r²SCAN": "over 2.5", "HISS": "over 2.5", "r²SCAN": 1.66}, "emitted_light_eV": {"HSE06": 0.91, "DD-r²SCAN": 0.85, "HISS": 1.21, "r²SCAN": 0.57}, "its_width_at_0_K_eV": {"HSE06": 0.09, "DD-r²SCAN": 0.09, "HISS": 0.1, "r²SCAN": 0.08}, "absorbed_light_that_frees_the_carrier_eV": {"HSE06": 1.04, "DD-r²SCAN": 0.97, "HISS": 1.39, "r²SCAN": 0.66}, "doubts_on_the_cross_section": "In HSE06 the capture releases over three times its relaxation energy, where one vibration gives far too little, and other routes usually take over. The coupling along the line is very weak, as it is where symmetry forbids it, so other vibrations, or a band just past the edge, may carry the capture.", "direct_multiphonon_cross_section_at_300_K_cm²": {"HSE06": "under 1e-24", "DD-r²SCAN": "under 1e-24", "HISS": "under 1e-24", "r²SCAN": "under 1e-24"}, "in_HSE06": {"coupling_eV_per_u½Å": 0.0004, "coupling_taken_at": "Cu_Ga–Mg_Ga(-2)", "Sommerfeld_factor_at_300_K": 0.24}}, "hole_capture": {"reaction": "Cu_Ga–Mg_Ga(-2) + h⁺ → Cu_Ga–Mg_Ga(-1)", "centre": "attractive", "energy_released_eV": {"HSE06": 0.37, "DD-r²SCAN": 0.43, "HISS": 0.41, "r²SCAN": 0.34}, "barrier_rests_on_an_extended_curve_in": "HSE06, DD-r²SCAN, HISS and r²SCAN", "barrier_on_the_curves_eV": {"HSE06": 0.48, "DD-r²SCAN": 0.76, "HISS": 0.42, "r²SCAN": 0.54}, "Marcus's_barrier_eV": {"HSE06": 0.33, "DD-r²SCAN": 0.57, "HISS": 0.28, "r²SCAN": 0.43}, "emitted_light_eV": {"HSE06": 0.31, "DD-r²SCAN": 0.38, "HISS": 0.33, "r²SCAN": 0.29}, "its_width_at_0_K_eV": {"HSE06": 0.08, "DD-r²SCAN": 0.07, "HISS": 0.08, "r²SCAN": 0.07}, "absorbed_light_that_frees_the_carrier_eV": {"HSE06": 0.45, "DD-r²SCAN": 0.5, "HISS": 0.51, "r²SCAN": 0.39}, "no_cross_section": "No usable electron–phonon coupling was obtained."}, "agreement_between_methods": {"the_level_lies": {"in the gap's lower half": "HSE06, DD-r²SCAN, HISS and r²SCAN"}, "the_lower_barrier_on_the_curves_is": {"the hole's": "HSE06, DD-r²SCAN, HISS and r²SCAN"}, "the_electron's_capture_is": {"inverted": "HSE06, DD-r²SCAN, HISS and r²SCAN"}, "the_hole's_capture_is": {"inverted": "HSE06, DD-r²SCAN, HISS and r²SCAN"}, "range_of_λ_among_the_hybrids_as_percent_of_its_mean": 41}, "atoms_in_HSE06": {"orbital_that_takes_the_carrier": "By Löwdin's projections at x = 0.5 and one k-point, which can make like atoms differ, it has 15% on As4 (mostly p), 13% on As3 (mostly p) and 9% on Cu1 (mostly d), and 25% on the half of the atoms that is furthest from the defect.", "bonds_and_near_distances_that_change_most_Å_from_-1_to_-2": ["Ga1–As3 2.460 → 2.419", "Ga2–As4 2.459 → 2.419", "Ga2–As9 2.481 → 2.462", "Ga1–As8 2.480 → 2.462", "As4–Cu1 2.405 → 2.387", "As9–Ga3 2.463 → 2.446"], "columns": "atom | place at x = 0, in Å from the defect's middle | move to x = 1, in Å | moments at x = 0 and 1, in μB | Bader charges likewise", "nearest_atoms": ["Cu1 | 1.37 -1.37 0.02 | 0.01 0.00 0.01 | 0.30 0.23 | 0.22 0.23", "Mg1 | -1.37 1.37 -0.02 | 0.02 -0.01 0.01 | 0.04 0.04 | 1.56 1.56", "As1 | 0.13 -0.12 -1.51 | 0.00 -0.01 0.00 | 0.25 0.22 | -0.92 -0.92", "As2 | 2.73 -2.73 -1.40 | -0.01 0.01 -0.01 | 0.19 0.17 | -0.66 -0.65", "As3 | 0.01 -2.74 1.45 | -0.03 -0.02 -0.05 | 0.14 0.01 | -0.69 -0.75", "As4 | 2.74 0.00 1.44 | 0.02 0.02 -0.04 | 0.16 0.01 | -0.69 -0.75", "As5 | -2.90 -0.01 1.47 | 0.00 -0.01 0.00 | 0.01 0.00 | -1.06 -1.06", "As6 | 0.02 2.91 1.47 | 0.01 0.00 0.00 | 0.01 0.00 | -1.06 -1.06", "As7 | -2.88 2.88 -1.44 | 0.01 -0.01 0.01 | 0.02 0.02 | -1.04 -1.04", "Ga1 | -1.42 -4.15 0.02 | -0.03 -0.03 0.04 | 0.02 0.00 | 0.80 0.80", "Ga2 | 4.15 1.42 0.02 | 0.03 0.03 0.04 | 0.02 0.00 | 0.80 0.80", "As8 | -2.86 -5.60 1.42 | -0.03 -0.03 0.00 | 0.04 0.00 | -0.81 -0.82", "As9 | 5.60 2.87 1.42 | 0.03 0.03 0.00 | 0.04 0.00 | -0.81 -0.82", "Ga3 | 7.03 4.29 0.01 | 0.01 0.01 0.01 | 0.01 0.00 | 0.81 0.81"]}, "curves_in_HSE06": {"columns": "x | Q in u½Å | the cell's energy in eV above its own minimum, of Cu_Ga–Mg_Ga(-1) | of Cu_Ga–Mg_Ga(-2). Brackets mark a point that the curve leaves out, as one charge's electrons are changing their state there or before it, and a dash one that wasn't obtained.", "points": ["-7.13 | -11.49 | 2.584 | –", "-5.19 | -8.36 | 1.391 | –", "-3.41 | -5.49 | 0.602 | (1.013)", "-1.70 | -2.74 | 0.148 | 0.438", "0.00 | 0.00 | 0.000 | 0.061", "0.25 | 0.40 | 0.003 | 0.034", "0.50 | 0.81 | 0.012 | 0.015", "0.75 | 1.21 | 0.027 | 0.004", "1.00 | 1.61 | 0.047 | 0.000", "2.51 | 4.05 | (0.283) | 0.140", "4.13 | 6.66 | (0.774) | 0.599", "5.80 | 9.34 | – | 1.394", "7.58 | 12.22 | – | 2.588"]}, "host_crystal": {"primitive_cell_Å": ["2.8340 -2.8341 0.0000", "-2.8340 0.0000 -2.8340", "2.8340 2.8341 0.0000"], "supercell_matrix": [[3, 6, 3], [3, 0, 3], [3, 0, -3]], "nearest_image_Å": 17, "means_over_directions_in_r²SCAN": {"optical_permittivity": 11.67, "static_permittivity": 13.6, "mean_longitudinal_optical_phonon_meV": 36}, "masses_of_one_band_and_valley_in_HSE06": {"electron": {"density_of_states": 0.061, "harmonic_mean": 0.061}, "hole": {"density_of_states": 0.58, "harmonic_mean": 0.13}}}, "notes_on_the_results": {"notes_with_values_in_HSE06_unless_they_name_another_method": ["In the search for starts Cu_Ga–Mg_Ga(-1) had another spin within 0.1 eV, so its spin is undecided.", "This Cu_Ga–Mg_Ga(-2) lies 0.05 eV above the lowest that was found at that charge, though at one k-point that may only reflect how it's turned. The level between the two charges' lowest states is at 0.32 eV from the valence band's edge.", "In the search for starts this pair at -2 lay above its separated parts at every Fermi level, so there it isn't bound, and would last only while they can't move.", "In DD-r²SCAN part of the carrier's orbital lies far from the defect's middle, so its values may depend on the cell's size.", "In r²SCAN the carrier's orbital reaches across much of the cell, so its values may depend on the cell's size.", "In this host bonds that should be equal can come out slightly unequal. "]}, "run_times": ["HSE06 relaxation and search for lower electronic states in our DFT code, 3 runs (216 atoms): 46 to 86 s each on one H100.", "HSE06 in our DFT code: both charges' relaxations, the points of both curves, and the searches for lower electronic states (216 atoms): 503 s on one H100.", "HSE06 relaxation of the perfect supercell, and band edges in the primitive cell, in our DFT code (216 atoms): 17 s on one H200.", "HSE06 electron–phonon couplings with the band edges in our DFT code (216 atoms): 350 s on one H100.", "DD-r²SCAN in our DFT code: both charges' relaxations, the points of both curves, and the searches for lower electronic states (216 atoms): 694 s on one H100.", "DD-r²SCAN relaxation of the perfect supercell, and band edges in the primitive cell, in our DFT code (216 atoms): 23 s on one H100.", "HISS in our DFT code: both charges' relaxations, the points of both curves, and the searches for lower electronic states (216 atoms): 683 s on one H100.", "HISS relaxation of the perfect supercell, and band edges in the primitive cell, in our DFT code (216 atoms): 28 s on one H200.", "r²SCAN in our DFT code: both charges' relaxations, the points of both curves, and the searches for lower electronic states (216 atoms): 3,676 s on 32 vCPUs (AMD EPYC 9755).", "r²SCAN relaxation of the perfect supercell, and band edges in the primitive cell, in our DFT code (216 atoms): 41 s on 32 vCPUs (AMD EPYC)."]}